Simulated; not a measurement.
{"material": "OsB₂ on 6H-SiC(000-1)", "family": "contacts to silicon carbide", "design": {"semiconductor": "6H-SiC", "face": "(000-1)", "contact": "OsB2"}, "name": "OsB₂ on 6H-SiC(000-1)", "semiconductor": "6H-SiC", "semiconductor_face": "(000-1)", "contact": "OsB2", "contact_structure": "relaxed from COD 1510804", "contact_space_group": "Pmmn", "spin": "none, so any magnetic order is left out", "terminating_element": null, "segregated_element": null, "method": "Periodic cells of alternating semiconductor and contact, each with two interfaces and its own orientation of the contact, which takes the strain. The learned potential PET-MAD chose each cell's endings and arrangement. Our DFT code then relaxed all but the semiconductor's middle in r²SCAN (PAW, 480 eV). A barrier joins r²SCAN's Fermi level to the bulk's HSE06 band edges through the electrostatic potential in that middle, with spin–orbit coupling in the valence edge. It is the named face's, and the interface energy is the mean of that face's and the opposite one's. The interface energy is against the bulk semiconductor and the strained contact, whose strain energy is the learned potential's, at the chemical potentials given, which are in the middle of any range that is left free, and against the pure element for any added atoms. That with no reservoir has each cell at the potentials that favour it least, of those that the two crystals allow. A relaxation has settled once its forces are under 0.12 eV/Å and the next step promises under 0.03 eV, or once they are under 0.35 eV/Å and two steps have gained under 0.03 eV.", "check_against_measurements": {"summary": "This method failed its comparison with measurements on such contacts. Against 8 published barriers of cleanly laid or reacted contacts on bare 6H-SiC, it was 0.39 eV off (root mean square), and 0.18 eV too high on average. Seven more, on oxygen-covered 3C-SiC, were 0.71 eV too low. Over all 15, the difference between two contacts was 0.51 eV off, which is worse than the 0.41 eV of predicting none, and had the right sign in only 12 of 23 pairs that differ by 0.2 eV or more. Most compounds, and interface energies, are unchecked. The calculated gaps are 0.11 to 0.14 eV under the measured ones in Hara's thesis (Kyoto University). So these values are this method's, and aren't known to be a real contact's.", "properties": {}}, "notes": ["with one cell, the barrier is that of the arrangement found, and another search could give a different one", "on this polar face the barrier is rough, as the potential's slope in the semiconductor's middle is followed in a straight line to the face", "every interface is clean and at 0 K; the search lets the outer 3 to 4 Å of each crystal mix, which for a reactive metal can take up most or all of the contact, as that may be only 11 Å thick", "the search is short and can miss the lowest arrangement, and the barriers have no image lowering or band bending", "the k-mesh is shifted to leave out the zone's centre, so states at a band's very edge aren't sampled; a negative barrier means that the Fermi level lies in the band, and its size is rough", "VASP supplied the band edges' small steps from the k-mesh to the true extrema, and the spin–orbit shift", "the search could add or remove outer atoms, so the element that meets the contact needn't be the one that usually ends this face"], "electron_barrier_eV": 1.08, "hole_barrier_eV": 1.83, "hse06_band_gap_eV": 2.91, "interface_energy_J_per_m2": 1.76, "interface_energy_with_no_reservoir_J_per_m2": 2.23, "values_are": "means over the cells", "cells_without_a_result": 0, "barrier_standard_error_eV": 0.27, "barrier_standard_error_is": "from the 0.27 eV by which such a contact's cells usually scatter", "chemical_potentials_against_the_elements_eV": {"Si": -0.36, "C": -0.36, "Os": -0.35, "B": -0.17}, "cells": [{"contact_face": "(110)", "contact_strains_percent": [0.7, -3.0], "area_angstrom2": 65.6, "formula": "C64B66Os36Si72", "electron_barrier_eV": 1.08, "hole_barrier_eV": 1.83, "interface_energy_J_per_m2": 1.76, "rough_electron_barrier_at_the_opposite_face_eV": 1.69, "k_mesh": [6, 2, 1], "largest_force_eV_per_angstrom": 0.117, "relaxation_settled": true, "thickest_mixed_layer_angstrom": 0.0, "contact_atoms": 102, "contact_atoms_over_3.6_angstrom_from_the_semiconductors": 68, "structure_from_the_learned_potential": {"lattice_angstrom": [[4.615, 2.664, 0.0], [-6.153, 10.658, 0.0], [3.409, -1.01, 36.6]], "species": ["Os", "Os", "Os", "Os", "Os", "Os", "B", "B", "B", "B", "B", "B", "B", "B", "B", "B", "B", "B", "Os", "Os", "Os", "Os", "Os", "Os", "B", "B", "B", "B", "B", "B", "Si", "Si", "Si", "Si", "Si", "Si", "Si", "Si", "C", "C", "C", "C", "C", "C", "C", "C", "Si", "Si", "Si", "Si", "Si", "Si", "Si", "Si", "C", "C", "C", "C", "C", "C", "C", "C", "Si", "Si", "Si", "Si", "Si", "Si", "Si", "Si", "C", "C", "C", "C", "C", "C", "C", "C", "Si", "Si", "Si", "Si", "Si", "Si", "Si", "Si", "C", "C", "C", "C", "C", "C", "C", "C", "Si", "Si", "Si", "Si", "Si", "Si", "Si", "Si", "C", "C", "C", "C", "C", "C", "C", "C", "Si", "Si", "Si", "Si", "Si", "Si", "Si", "Si", "C", "C", "C", "C", "C", "C", "C", "C", "Si", "Si", "Si", "Si", "Si", "Si", "Si", "Si", "C", "C", "C", "C", "C", "C", "C", "C", "Si", "Si", "Si", "Si", "Si", "Si", "Si", "Si", "C", "C", "C", "C", "C", "C", "C", "C", "Si", "Si", "Si", "Si", "Si", "Si", "Si", "Si", "Os", "Os", "Os", "Os", "Os", "Os", "B", "B", "B", "B", "B", "B", "B", "B", "B", "B", "B", "B", "Os", "Os", "Os", "Os", "Os", "Os", "B", "B", "B", "B", "B", "B", "B", "B", "B", "B", "B", "B", "Os", "Os", "Os", "Os", "Os", "Os", "B", "B", "B", "B", "B", "B", "B", "B", "B", "B", "B", "B", "Os", "Os", "Os", "Os", "Os", "Os", "B", "B", "B", "B", "B", "B", "B", "B", "B", "B", "B", "B"], "cartesian_positions_angstrom": [[0.194, 4.438, -15.458], [3.926, 3.299, -15.456], [-1.835, 7.984, -15.438], [-0.174, 10.425, -15.449], [-3.894, 11.547, -15.427], [1.889, 6.864, -15.412], [2.287, 4.652, -14.957], [0.543, 2.343, -14.958], [0.268, 8.216, -14.938], [-3.536, 9.469, -14.946], [-1.493, 5.913, -14.922], [-1.794, 11.76, -14.933], [0.263, 3.494, -13.464], [3.146, 3.831, -13.461], [-1.718, 7.02, -13.408], [-0.947, 11.011, -13.414], [1.104, 7.439, -13.365], [-3.791, 10.581, -13.38], [-0.542, 8.825, -13.103], [-3.413, 8.463, -13.112], [1.51, 5.167, -12.961], [0.605, 1.406, -12.963], [-2.637, 12.339, -12.94], [-1.41, 4.887, -12.934], [1.812, 3.074, -12.631], [-1.058, 2.72, -12.632], [-3.073, 6.365, -12.393], [-2.197, 10.166, -12.405], [-0.207, 6.714, -12.34], [-5.072, 9.81, -12.35], [1.572, 4.515, -10.465], [-1.526, 4.511, -10.456], [0.079, 1.775, -10.465], [-3.013, 12.416, -10.458], [-3.116, 7.03, -10.386], [-1.622, 9.775, -10.391], [-0.048, 7.084, -10.36], [-4.659, 9.743, -10.368], [0.035, 3.577, -9.846], [3.112, 3.576, -9.847], [1.561, 6.265, -9.762], [-4.564, 11.545, -9.765], [-0.065, 8.87, -9.748], [-3.12, 8.834, -9.754], [-1.563, 6.219, -9.682], [-1.55, 11.527, -9.689], [0.017, 3.563, -7.927], [3.092, 3.565, -7.928], [1.548, 6.232, -7.882], [-4.598, 11.55, -7.885], [-0.023, 8.882, -7.86], [-3.09, 8.865, -7.864], [-1.549, 6.217, -7.836], [-1.544, 11.54, -7.84], [-1.521, 2.673, -7.276], [1.553, 2.677, -7.277], [0.01, 5.328, -7.255], [0.003, 0.012, -7.257], [1.523, 7.995, -7.228], [-3.083, 10.647, -7.23], [-1.551, 7.993, -7.22], [-0.008, 10.652, -7.221], [-4.617, 7.992, -5.341], [-3.081, 10.656, -5.347], [-3.081, 5.327, -5.345], [-1.542, 7.994, -5.34], [-1.53, 2.667, -5.372], [0.007, 5.325, -5.36], [-0.0, 0.009, -5.362], [1.544, 2.672, -5.372], [-1.541, 11.551, -4.717], [1.538, 0.895, -4.721], [-0.002, 8.88, -4.707], [-3.08, 8.881, -4.707], [1.544, 6.213, -4.72], [-1.536, 6.213, -4.716], [3.078, 3.558, -4.724], [0.005, 3.551, -4.724], [-1.538, 11.546, -2.831], [1.538, 0.888, -2.831], [0.0, 8.882, -2.831], [-3.077, 8.882, -2.831], [1.538, 6.217, -2.831], [-1.538, 6.217, -2.831], [3.077, 3.553, -2.831], [0.0, 3.553, -2.831], [-3.077, 12.434, -2.204], [0.0, 1.776, -2.204], [-1.538, 9.77, -2.204], [-4.615, 9.77, -2.204], [0.0, 7.105, -2.204], [-3.077, 7.105, -2.204], [1.538, 4.441, -2.204], [-1.538, 4.441, -2.204], [-3.077, 12.434, -0.317], [0.0, 1.776, -0.317], [-1.538, 9.77, -0.317], [-4.615, 9.77, -0.317], [0.0, 7.105, -0.317], [-3.077, 7.105, -0.317], [1.538, 4.441, -0.317], [-1.538, 4.441, -0.317], [-4.615, 7.993, 0.307], [-3.077, 10.658, 0.307], [-3.077, 5.329, 0.307], [-1.538, 7.993, 0.307], [-1.538, 2.664, 0.307], [0.0, 5.329, 0.307], [0.0, 0.0, 0.307], [1.538, 2.664, 0.307], [-4.615, 7.993, 2.2], [-3.077, 10.658, 2.2], [-3.077, 5.329, 2.2], [-1.538, 7.993, 2.2], [-1.538, 2.664, 2.2], [0.0, 5.329, 2.2], [0.0, 0.0, 2.2], [1.538, 2.664, 2.2], [-3.077, 12.434, 2.831], [0.0, 1.776, 2.831], [-1.538, 9.77, 2.831], [-4.615, 9.77, 2.831], [0.0, 7.105, 2.831], [-3.077, 7.105, 2.831], [1.538, 4.441, 2.831], [-1.538, 4.441, 2.831], [-3.081, 12.446, 4.711], [-0.01, 1.782, 4.723], [-1.529, 9.775, 4.685], [-4.604, 9.773, 4.685], [0.001, 7.091, 4.723], [-3.066, 7.093, 4.711], [1.53, 4.432, 4.751], [-1.548, 4.436, 4.751], [-1.53, 11.564, 5.288], [1.528, 0.883, 5.317], [-0.008, 8.872, 5.317], [-3.056, 8.877, 5.288], [1.525, 6.201, 5.403], [-1.528, 6.221, 5.397], [3.087, 3.556, 5.396], [-0.019, 3.546, 5.403], [-3.047, 8.885, 7.144], [-1.517, 11.566, 7.144], [-0.015, 8.888, 7.186], [-4.615, 11.525, 7.187], [1.508, 6.196, 7.323], [-0.03, 3.533, 7.323], [3.096, 3.553, 7.316], [-1.527, 6.228, 7.318], [-4.605, 8.024, 7.687], [-3.042, 10.646, 7.688], [1.547, 2.639, 7.803], [-3.092, 5.344, 7.805], [-1.547, 8.044, 7.941], [-6.112, 10.621, 7.941], [3.027, 5.326, 8.009], [-0.026, 5.283, 8.011], [-3.04, 10.98, 9.485], [-4.314, 7.862, 9.485], [1.777, 2.3, 9.605], [-3.276, 5.716, 9.606], [-1.87, 8.284, 9.889], [-1.455, 12.887, 9.89], [2.856, 5.363, 9.978], [-0.081, 5.118, 9.98], [-4.017, 9.778, 11.193], [-1.231, 10.284, 11.196], [0.227, 2.892, 11.284], [1.08, 6.744, 11.287], [-1.776, 6.349, 11.321], [3.073, 3.283, 11.322], [0.598, 0.72, 11.694], [-0.624, 8.153, 11.696], [-1.422, 4.229, 11.745], [1.41, 4.649, 11.746], [-3.595, 7.664, 11.756], [-2.855, 11.706, 11.756], [-0.964, 9.266, 13.141], [-4.763, 10.519, 13.142], [-2.696, 6.963, 13.18], [3.142, 2.176, 13.179], [1.124, 5.72, 13.223], [-0.636, 3.442, 13.222], [-2.663, 10.725, 13.686], [-4.346, 8.316, 13.688], [-0.563, 7.203, 13.697], [-0.195, 1.237, 13.696], [-2.258, 4.78, 13.73], [1.473, 3.644, 13.73], [-2.24, 8.518, 14.192], [-1.437, 12.451, 14.19], [1.867, 1.425, 14.209], [0.629, 8.897, 14.212], [-0.171, 4.99, 14.229], [2.696, 5.35, 14.229], [0.329, 10.024, 15.674], [4.437, 2.919, 15.669], [2.396, 6.474, 15.702], [-1.404, 7.712, 15.673], [-3.461, 11.257, 15.673], [0.653, 4.166, 15.702], [-3.046, 9.053, 16.176], [1.06, 1.951, 16.182], [-0.985, 5.51, 16.203], [0.685, 7.932, 16.186], [-1.374, 11.481, 16.172], [2.743, 4.38, 16.204], [-0.96, 9.275, 16.69], [3.144, 2.169, 16.689], [1.1, 5.727, 16.71], [-2.702, 6.966, 16.693], [-4.758, 10.514, 16.688], [-0.642, 3.415, 16.71], [-3.001, 8.1, 18.164], [1.101, 0.991, 18.163], [-0.94, 4.55, 18.18], [-0.121, 8.452, 18.167], [-2.178, 12.0, 18.16], [1.934, 4.899, 18.182], [-1.761, 9.798, 18.672], [2.337, 2.684, 18.667], [0.294, 6.245, 18.696], [-2.652, 6.006, 18.681], [-4.709, 9.555, 18.666], [-0.59, 2.455, 18.693], [0.321, 10.019, 19.185], [4.422, 2.907, 19.178], [2.384, 6.462, 19.184], [-1.422, 7.71, 19.175], [-3.476, 11.252, 19.178], [0.639, 4.149, 19.199], [-1.715, 8.839, 20.653], [2.38, 1.724, 20.655], [0.342, 5.285, 20.667], [-3.457, 6.532, 20.657], [-5.519, 10.079, 20.654], [-1.402, 2.978, 20.666]]}, "structure_relaxed_in_r2scan": {"lattice_angstrom": [[4.615, 2.664, 0.0], [-6.153, 10.658, 0.0], [3.377, -1.023, 36.555]], "species": ["Os", "Os", "Os", "Os", "Os", "Os", "B", "B", "B", "B", "B", "B", "B", "B", "B", "B", "B", "B", "Os", "Os", "Os", "Os", "Os", "Os", "B", "B", "B", "B", "B", "B", "Si", "Si", "Si", "Si", "Si", "Si", "Si", "Si", "C", "C", "C", "C", "C", "C", "C", "C", "Si", "Si", "Si", "Si", "Si", "Si", "Si", "Si", "C", "C", "C", "C", "C", "C", "C", "C", "Si", "Si", "Si", "Si", "Si", "Si", "Si", "Si", "C", "C", "C", "C", "C", "C", "C", "C", "Si", "Si", "Si", "Si", "Si", "Si", "Si", "Si", "C", "C", "C", "C", "C", "C", "C", "C", "Si", "Si", "Si", "Si", "Si", "Si", "Si", "Si", "C", "C", "C", "C", "C", "C", "C", "C", "Si", "Si", "Si", "Si", "Si", "Si", "Si", "Si", "C", "C", "C", "C", "C", "C", "C", "C", "Si", "Si", "Si", "Si", "Si", "Si", "Si", "Si", "C", "C", "C", "C", "C", "C", "C", "C", "Si", "Si", "Si", "Si", "Si", "Si", "Si", "Si", "C", "C", "C", "C", "C", "C", "C", "C", "Si", "Si", "Si", "Si", "Si", "Si", "Si", "Si", "Os", "Os", "Os", "Os", "Os", "Os", "B", "B", "B", "B", "B", "B", "B", "B", "B", "B", "B", "B", "Os", "Os", "Os", "Os", "Os", "Os", "B", "B", "B", "B", "B", "B", "B", "B", "B", "B", "B", "B", "Os", "Os", "Os", "Os", "Os", "Os", "B", "B", "B", "B", "B", "B", "B", "B", "B", "B", "B", "B", "Os", "Os", "Os", "Os", "Os", "Os", "B", "B", "B", "B", "B", "B", "B", "B", "B", "B", "B", "B"], "cartesian_positions_angstrom": [[0.204, 4.436, -15.449], [3.934, 3.304, -15.45], [-1.826, 7.971, -15.448], [-0.172, 10.435, -15.453], [-3.892, 11.552, -15.411], [1.894, 6.856, -15.405], [2.298, 4.654, -14.952], [0.555, 2.343, -14.952], [0.274, 8.223, -14.935], [-3.52, 9.465, -14.939], [-1.477, 5.905, -14.928], [-1.787, 11.773, -14.933], [0.262, 3.488, -13.43], [3.142, 3.827, -13.432], [-1.72, 7.001, -13.386], [-0.96, 11.015, -13.389], [1.093, 7.421, -13.33], [-3.806, 10.577, -13.335], [-0.569, 8.819, -13.108], [-3.427, 8.441, -13.11], [1.503, 5.168, -12.964], [0.601, 1.398, -12.959], [-2.658, 12.339, -12.962], [-1.419, 4.867, -12.96], [1.807, 3.075, -12.576], [-1.058, 2.707, -12.577], [-3.078, 6.363, -12.416], [-2.193, 10.158, -12.423], [-0.205, 6.702, -12.345], [-5.076, 9.81, -12.349], [1.566, 4.501, -10.435], [-1.526, 4.503, -10.445], [0.064, 1.775, -10.436], [-3.019, 12.419, -10.446], [-3.097, 7.037, -10.373], [-1.606, 9.787, -10.374], [-0.047, 7.084, -10.364], [-4.658, 9.744, -10.367], [0.026, 3.572, -9.826], [3.105, 3.569, -9.826], [1.555, 6.257, -9.765], [-4.573, 11.544, -9.766], [-0.051, 8.874, -9.755], [-3.11, 8.843, -9.759], [-1.555, 6.213, -9.682], [-1.551, 11.537, -9.686], [0.013, 3.561, -7.91], [3.089, 3.562, -7.911], [1.547, 6.231, -7.879], [-4.599, 11.549, -7.88], [-0.02, 8.882, -7.86], [-3.087, 8.866, -7.862], [-1.546, 6.216, -7.834], [-1.544, 11.542, -7.837], [-1.525, 2.672, -7.269], [1.55, 2.674, -7.269], [0.011, 5.327, -7.25], [0.003, 0.012, -7.251], [1.525, 7.996, -7.228], [-3.082, 10.648, -7.23], [-1.548, 7.992, -7.221], [-0.006, 10.653, -7.221], [-4.617, 7.991, -5.34], [-3.082, 10.654, -5.346], [-3.083, 5.327, -5.345], [-1.543, 7.994, -5.34], [-1.532, 2.667, -5.366], [0.005, 5.325, -5.356], [-0.001, 0.007, -5.357], [1.543, 2.67, -5.366], [-1.542, 11.549, -4.716], [1.537, 0.893, -4.719], [-0.003, 8.88, -4.707], [-3.08, 8.881, -4.707], [1.542, 6.214, -4.719], [-1.538, 6.213, -4.716], [3.077, 3.557, -4.722], [0.003, 3.552, -4.722], [-1.538, 11.546, -2.831], [1.538, 0.888, -2.831], [0.0, 8.882, -2.831], [-3.077, 8.882, -2.831], [1.538, 6.217, -2.831], [-1.538, 6.217, -2.831], [3.077, 3.553, -2.831], [0.0, 3.553, -2.831], [-3.077, 12.434, -2.204], [0.0, 1.776, -2.204], [-1.538, 9.77, -2.204], [-4.615, 9.77, -2.204], [0.0, 7.105, -2.204], [-3.077, 7.105, -2.204], [1.538, 4.441, -2.204], [-1.538, 4.441, -2.204], [-3.077, 12.434, -0.317], [0.0, 1.776, -0.317], [-1.538, 9.77, -0.317], [-4.615, 9.77, -0.317], [0.0, 7.105, -0.317], [-3.077, 7.105, -0.317], [1.538, 4.441, -0.317], [-1.538, 4.441, -0.317], [-4.615, 7.993, 0.307], [-3.077, 10.658, 0.307], [-3.077, 5.329, 0.307], [-1.538, 7.993, 0.307], [-1.538, 2.664, 0.307], [0.0, 5.329, 0.307], [0.0, 0.0, 0.307], [1.538, 2.664, 0.307], [-4.615, 7.993, 2.2], [-3.077, 10.658, 2.2], [-3.077, 5.329, 2.2], [-1.538, 7.993, 2.2], [-1.538, 2.664, 2.2], [0.0, 5.329, 2.2], [0.0, 0.0, 2.2], [1.538, 2.664, 2.2], [-3.077, 12.434, 2.831], [0.0, 1.776, 2.831], [-1.538, 9.77, 2.831], [-4.615, 9.77, 2.831], [0.0, 7.105, 2.831], [-3.077, 7.105, 2.831], [1.538, 4.441, 2.831], [-1.538, 4.441, 2.831], [-3.079, 12.448, 4.712], [-0.007, 1.783, 4.724], [-1.53, 9.776, 4.687], [-4.606, 9.773, 4.687], [0.003, 7.095, 4.724], [-3.064, 7.096, 4.712], [1.532, 4.437, 4.753], [-1.544, 4.438, 4.753], [-1.532, 11.565, 5.286], [1.53, 0.883, 5.318], [-0.007, 8.877, 5.317], [-3.057, 8.878, 5.286], [1.527, 6.206, 5.402], [-1.523, 6.225, 5.389], [3.09, 3.561, 5.388], [-0.016, 3.547, 5.402], [-3.042, 8.887, 7.14], [-1.516, 11.572, 7.14], [-0.009, 8.898, 7.188], [-4.606, 11.528, 7.189], [1.515, 6.204, 7.326], [-0.022, 3.539, 7.326], [3.096, 3.559, 7.305], [-1.523, 6.231, 7.306], [-4.604, 8.039, 7.696], [-3.033, 10.644, 7.695], [1.556, 2.644, 7.808], [-3.084, 5.353, 7.808], [-1.541, 8.046, 7.936], [-6.112, 10.628, 7.936], [3.032, 5.327, 8.01], [-0.024, 5.29, 8.011], [-3.038, 10.986, 9.495], [-4.31, 7.86, 9.494], [1.819, 2.292, 9.602], [-3.258, 5.757, 9.603], [-1.898, 8.267, 9.88], [-1.484, 12.873, 9.882], [2.863, 5.351, 9.973], [-0.086, 5.13, 9.974], [-4.028, 9.779, 11.194], [-1.236, 10.276, 11.192], [0.239, 2.887, 11.266], [1.077, 6.759, 11.27], [-1.766, 6.346, 11.342], [3.072, 3.291, 11.344], [0.597, 0.719, 11.676], [-0.617, 8.153, 11.676], [-1.443, 4.212, 11.69], [1.387, 4.639, 11.69], [-3.638, 7.676, 11.776], [-2.859, 11.664, 11.778], [-0.938, 9.274, 13.151], [-4.746, 10.536, 13.15], [-2.702, 6.976, 13.189], [3.151, 2.162, 13.19], [1.112, 5.716, 13.205], [-0.646, 3.433, 13.205], [-2.637, 10.727, 13.728], [-4.333, 8.339, 13.725], [-0.568, 7.221, 13.721], [-0.185, 1.223, 13.724], [-2.262, 4.774, 13.726], [1.466, 3.646, 13.725], [-2.223, 8.525, 14.192], [-1.42, 12.46, 14.191], [1.882, 1.424, 14.21], [0.638, 8.911, 14.211], [-0.171, 4.986, 14.207], [2.696, 5.351, 14.206], [0.325, 10.018, 15.691], [4.434, 2.91, 15.676], [2.384, 6.46, 15.692], [-1.414, 7.714, 15.679], [-3.468, 11.256, 15.69], [0.633, 4.163, 15.69], [-3.051, 9.053, 16.186], [1.058, 1.953, 16.18], [-1.002, 5.504, 16.19], [0.683, 7.931, 16.186], [-1.378, 11.481, 16.18], [2.729, 4.373, 16.19], [-0.958, 9.267, 16.675], [3.146, 2.165, 16.672], [1.093, 5.719, 16.681], [-2.705, 6.97, 16.677], [-4.76, 10.521, 16.673], [-0.652, 3.414, 16.678], [-3.007, 8.091, 18.163], [1.095, 0.983, 18.156], [-0.951, 4.535, 18.163], [-0.135, 8.452, 18.159], [-2.192, 12.003, 18.157], [1.914, 4.897, 18.166], [-1.771, 9.798, 18.652], [2.326, 2.687, 18.65], [0.282, 6.238, 18.664], [-2.658, 6.007, 18.658], [-4.716, 9.552, 18.645], [-0.606, 2.446, 18.661], [0.316, 10.011, 19.155], [4.42, 2.902, 19.143], [2.377, 6.458, 19.15], [-1.423, 7.713, 19.145], [-3.481, 11.255, 19.142], [0.625, 4.147, 19.16], [-1.727, 8.825, 20.632], [2.362, 1.712, 20.633], [0.318, 5.262, 20.642], [-3.486, 6.523, 20.64], [-5.539, 10.068, 20.631], [-1.426, 2.973, 20.637]]}}], "notes_on_the_results": {"notes": ["the search could add or remove atoms at the chemical potentials given, as if from a reservoir, and the interface energy includes what that gained; had the two crystals been their only source, with pure elements left over, the same cells would give 2.23 J/m², or less if those elements reacted in turn"]}, "run_times": ["structure search with the learned potential PET-MAD, 3 runs (166 to 269 atoms): 1,131 to 1,639 s each on 16 vCPUs (AMD EPYC).", "r²SCAN relaxation in our DFT code (238 atoms): 334 s on 16 vCPUs (Intel Xeon).", "r²SCAN single point in our DFT code (238 atoms): 673 s on 16 vCPUs (Intel Xeon)."]}